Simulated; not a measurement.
{"subject": "Segregation of Si in place of Al to the coincidence interface of Al3Sc(111) with Si-terminated 3C-SiC(111)", "series": ["Guests in place of Al at the coincidence interface of Al3Sc(111) with Si-terminated 3C-SiC(111), in which the guest changes", "Si in place of Al at the interfaces of Al3Sc (L12), in which the other material or the faces that meet changes"], "method": "Plane-wave PAW r²SCAN, at a cutoff of 390 eV, with no spin–orbit coupling, zero-point energy or entropy. The periodic cell has 200 sites and one guest for every 1.16 nm² of the interface, 11.6 Å from its images. Its size is fixed, and its second interface, whose atoms are held, is 14.0 Å away across the Al3Sc. The learned potential PET-MAD proposed forms at the interface from 54 starts. r²SCAN relaxed 6 of those forms, mostly the likeliest to be lowest. The perfect crystal, in a cell of 108 sites, was searched likewise. Throughout, the perfect crystal included, the guest replaces one Al atom. It may prefer another sort of site, which isn't compared here. A guest beside a vacancy wasn't tried, and a large one may lie lower there. Nor was it tried on the sites of the SiC or inside that, where it may lie lower. Relaxations ran to 0.015 eV/Å, looser than the program's default, on 4 k-points with a Gaussian smearing of 0.25 eV. Each energy is a single point on 20 k-points, at a smearing of 0.15 eV, with a search for lower electronic states, extrapolated to no smearing. In those the program solves a few k-points and interpolates to the rest, which isn't its default, and the search's trials take a coarser mesh. The other cells' meshes are about as dense. The other methods are such single points on r²SCAN's lowest structures, scaled to their own volume of Al3Sc: PBEsol (390 eV, lengths × 0.9961) and RPBE (390 eV, lengths × 1.0128). Neighbours are an element's atoms up to 1.25 times as far as its nearest. A segregation energy is a form's energy less that of the guest's lowest form in the perfect crystal, so a negative one means that the interface binds it. Whether the guest would dissolve or precipitate isn't tested.", "known_errors": "In our tests on 6 cases at interfaces, twice the area moved the lowest segregation energy by 0.04 eV on average (8% of the mean size, and at most 0.11 eV), and the change in the work of separation by 0.07 eV on average (8% of the mean size, and at most 0.18 eV). Harder searches on other potentials found a form over 0.05 eV lower, in the bulk or at the interface, in none of 20 random cases, and on the faces in 4 of 20. None of those tests had a compound wire or SiO2. ", "lab_check": "Too few measurements could be compared to pass or fail our segregation energies at interfaces. Against the only one, a loosely measured enthalpy at Al's interface with Al₂O₃, r²SCAN bound the guest too weakly, by 57% of the measured size.", "clean_interface": {"method": "r²SCAN", "surface_cells_of_wire_and_partner": [4, 13], "angle_between_their_shortest_lattice_vectors_deg": 13.9, "wire_strain_percent": 0, "partner_principal_strains_percent": [4.1, 4.1], "wire_thickness_A": 14.0, "partner_thickness_A": 10.4, "wire_atoms_in_a_full_layer": 16, "wire_atoms_added_at_the_interface": 0, "wires_outer_layers": [{"atoms": 16, "spacing_from_the_partners_first_layer_A": 2.46}], "pairs_across_the_interface": {"Al-C": {"shortest_A": 3.12}, "Al-Si": {"shortest_A": 2.53, "within_2.78_A": {"pairs_per_nm2": 7.8, "mean_A": 2.61}}, "Sc-C": {"shortest_A": 3.06}, "Sc-Si": {"shortest_A": 2.69, "within_3.37_A": {"pairs_per_nm2": 6.1, "mean_A": 2.88}}}, "work_of_separation_J_m2": 2.43, "work_of_parting_one_layer_within_the_wire_J_m2": 2.27, "found_by": "learned potentials' searches over translations and the number of the wire's formula units, with the lowest forms relaxed in r²SCAN. The orientation and termination were chosen, and the interface was kept sharp."}, "in_the_perfect_crystal": [{"form": "in place of Al", "r²SCAN": {"site_without_the_guest": {"neighbours": "4 Sc at a mean 2.89 Å and 8 Al at a mean 2.89 Å", "Voronoi_volume_A3": 17.1}, "guest_to_neighbours_A": {"Sc": [2.83, 2.83, 2.83, 2.83], "Al": [2.9, 2.9, 2.9, 2.9, 2.91, 2.91, 2.91, 2.91]}, "guest_Voronoi_volume_A3": 16.8, "largest_move_of_the_host_A": 0.06, "guest_Bader_charge_e": -1.6, "guest_Hirshfeld_moment_muB": 0.0}, "PBEsol": {"guest_Hirshfeld_moment_muB": 0.0}, "RPBE": {"guest_Hirshfeld_moment_muB": 0.0}}], "at_the_interface": [{"form": "in place of Al, 1.2 Å from the plane", "such_places_per_nm2": 2.59, "r²SCAN": {"site_without_the_guest": {"neighbours": "1 Si at a mean 2.53 Å, 6 Al at a mean 2.90 Å, 3 Sc at a mean 2.93 Å and 3 C at a mean 3.64 Å", "Voronoi_volume_A3": 17.9}, "guest_to_neighbours_A": {"Si": [2.44], "Al": [2.75, 2.83, 2.88, 3.02, 3.06, 3.15], "Sc": [2.83, 2.85, 2.93], "C": [3.33, 3.56, 3.8]}, "guest_Voronoi_volume_A3": 17.7, "largest_move_of_the_host_A": 0.09, "guest_Bader_charge_e": -1.26, "guest_Hirshfeld_moment_muB": 0.0, "segregation_energy_eV": -0.43}, "PBEsol": {"guest_Hirshfeld_moment_muB": 0.0}, "RPBE": {"guest_Hirshfeld_moment_muB": 0.0}}, {"form": "in place of Al, 1.3 Å from the plane", "such_places_per_nm2": 2.59, "r²SCAN": {"site_without_the_guest": {"neighbours": "1 Si at a mean 2.58 Å, 3 Sc at a mean 2.88 Å, 6 Al at a mean 2.90 Å and 3 C at a mean 3.68 Å", "Voronoi_volume_A3": 17.7}, "guest_to_neighbours_A": {"Si": [2.48], "Al": [2.72, 2.73, 2.88, 2.92, 3.01, 3.26], "Sc": [2.75, 2.79, 3.01], "C": [3.41, 3.63, 3.76]}, "guest_Voronoi_volume_A3": 17.4, "largest_move_of_the_host_A": 0.14, "guest_Bader_charge_e": -1.47, "guest_Hirshfeld_moment_muB": 0.0, "segregation_energy_eV": -0.43}}, {"form": "in place of Al, 3.7 Å from the plane (the tightest site)", "such_places_per_nm2": 2.59, "r²SCAN": {"site_without_the_guest": {"neighbours": "4 Sc at a mean 2.84 Å and 8 Al at a mean 2.91 Å", "Voronoi_volume_A3": 16.9}, "guest_to_neighbours_A": {"Sc": [2.67, 2.74, 2.82, 2.82], "Al": [2.84, 2.85, 2.91, 2.92, 2.92, 2.93, 2.93, 3.08]}, "guest_Voronoi_volume_A3": 16.6, "largest_move_of_the_host_A": 0.11, "guest_Bader_charge_e": -1.57, "guest_Hirshfeld_moment_muB": 0.0, "segregation_energy_eV": -0.32}}, {"form": "in place of Al, 3.6 Å from the plane", "such_places_per_nm2": 2.59, "r²SCAN": {"site_without_the_guest": {"neighbours": "8 Al at a mean 2.90 Å and 4 Sc at a mean 2.90 Å", "Voronoi_volume_A3": 17.2}, "guest_to_neighbours_A": {"Sc": [2.81, 2.81, 2.83, 2.86], "Al": [2.84, 2.87, 2.9, 2.92, 2.93, 2.93, 2.94, 2.95]}, "guest_Voronoi_volume_A3": 16.9, "largest_move_of_the_host_A": 0.12, "guest_Bader_charge_e": -1.59, "guest_Hirshfeld_moment_muB": 0.0, "segregation_energy_eV": -0.14}}, {"form": "in place of Al, 3.6 Å from the plane", "such_places_per_nm2": 2.59, "r²SCAN": {"site_without_the_guest": {"neighbours": "4 Sc at a mean 2.88 Å and 8 Al at a mean 2.90 Å", "Voronoi_volume_A3": 17.1}, "guest_to_neighbours_A": {"Sc": [2.78, 2.79, 2.8, 2.83], "Al": [2.87, 2.9, 2.9, 2.92, 2.93, 2.93, 2.94, 2.95]}, "guest_Voronoi_volume_A3": 16.8, "largest_move_of_the_host_A": 0.12, "guest_Bader_charge_e": -1.55, "guest_Hirshfeld_moment_muB": 0.0, "segregation_energy_eV": -0.12}}, {"form": "in place of Al, 1.2 Å from the plane (the roomiest site)", "such_places_per_nm2": 2.59, "r²SCAN": {"site_without_the_guest": {"neighbours": "3 Si at a mean 3.13 Å, 3 Sc at a mean 2.90 Å, 6 Al at a mean 2.90 Å and 4 C at a mean 3.80 Å", "Voronoi_volume_A3": 17.9}, "guest_to_neighbours_A": {"Sc": [2.75, 2.84, 2.85], "Si": [2.77, 3.34, 3.44], "Al": [2.78, 2.85, 2.9, 2.92, 2.93, 2.95], "C": [3.49, 3.59, 3.93, 4.36]}, "guest_Voronoi_volume_A3": 17.5, "largest_move_of_the_host_A": 0.16, "guest_Bader_charge_e": -1.36, "guest_Hirshfeld_moment_muB": 0.0, "segregation_energy_eV": -0.06}}], "lowest_form": {"segregation_energy_eV": {"r²SCAN": -0.43, "PBEsol": -0.35, "RPBE": -0.37}, "agreement": "The methods agree on the sign. In r²SCAN, PBEsol and RPBE the interface binds the guest. They span 0.08 eV, or 19% of the largest."}, "cohesion": {"method": "The cell is parted between its two materials by 13 Å of vacuum, with a dipole correction, and relaxed. The change in the work of separation is the guest's energy on the faces less that in its lowest form at the interface (Rice and Wang's measure), so a positive one strengthens it and a negative one embrittles it. This is ideal brittle parting, with no plasticity, and it matters only as far as the guest gathers there. r²SCAN relaxed 3 of the potential's forms on the faces. The two materials stay joined at the cell's second interface.", "lab_check": "This sort missed its lab check, of the sign of a guest's effect on adhesion. With the guest in the lowest form that counted on either face, r²SCAN (in some cases r²SCAN+rVV10) had the right sign in 12 of 13 cases where it lowers a measured adhesion, and in 6 of 11 where it raises one (3 of 11 before we found values on oxides' faces unsound, and stopped counting them). With the guest kept on the wire's face those were 9 of 13 and 9 of 11. Most of the measurements are loose, and a bare face can be far more reactive than a real one.", "doubts": ["Some of these results are doubtful; see the notes after them."], "with_the_guest_on_the_face_of_the_wire": {"form": "in place of Al, 0.2 Å beneath the outermost plane of the face of Al3Sc", "r²SCAN": {"site_without_the_guest": {"neighbours": "6 Al at a mean 2.91 Å and 3 Sc at a mean 2.94 Å"}, "guest_to_neighbours_A": {"Sc": [2.8, 2.81, 2.92], "Al": [2.84, 2.84, 2.86, 2.86, 2.95, 2.96]}, "largest_move_of_the_host_A": 0.1, "guest_Bader_charge_e": -1.44, "guest_Hirshfeld_moment_muB": 0.0, "change_in_work_function_eV": -0.02, "segregation_energy_eV": -0.56}, "PBEsol": {"guest_Hirshfeld_moment_muB": 0.0}, "RPBE": {"guest_Hirshfeld_moment_muB": 0.0}, "change_in_work_of_separation_eV_per_guest": {"r²SCAN": -0.13, "PBEsol": -0.14, "RPBE": -0.13}, "at_this_coverage": {"r²SCAN": {"J_m2": -0.02, "percent_of_the_clean_work": -0.7}}, "agreement": "The methods agree on the sign. In r²SCAN, PBEsol and RPBE it lowers the work of separation of the interface. They span 0.01 eV, or 7% of the largest."}, "with_the_guest_on_the_face_of_the_other_material": {"form": "1.6 Å beyond the outermost plane of the face of SiC, with one Al site left empty on the other face", "r²SCAN": {"site_without_the_guest": {"neighbours": "6 Al at a mean 2.91 Å and 3 Sc at a mean 2.94 Å"}, "guest_to_neighbours_A": {"C": [2.37], "Si": [2.42, 2.42, 2.43]}, "largest_move_of_the_host_A": 0.22, "guest_Bader_charge_e": 0.2, "guest_Hirshfeld_moment_muB": 0.26, "change_in_work_function_eV": -0.43, "segregation_energy_eV": 0.15}, "PBEsol": {"guest_Hirshfeld_moment_muB": 0.11}, "RPBE": {"guest_Hirshfeld_moment_muB": 0.2}, "change_in_work_of_separation_eV_per_guest": {"r²SCAN": 0.59}, "at_this_coverage": {"r²SCAN": {"J_m2": 0.08, "percent_of_the_clean_work": 3.4}}}, "notes_on_the_results": {"doubts": ["In r²SCAN, PBEsol and RPBE, on the faces, the cell without the guest is magnetic, and the guest can change its moments.", "The clean Al3Sc parts more easily within itself, so this isn't where the joint would break, and its own atoms may also gain by staying on the other face."]}}, "structure": {"about": "The lowest form at the interface, relaxed in r²SCAN, in Å, from the guest outwards. The interface is normal to z.", "cell": [[11.558, 0.0, 0.0], [-5.779, 10.01, 0.0], [-5.779, 3.337, 24.418]], "atoms": "Si 0.00 0.00 0.00; Si 0.18 0.47 2.38; Al 1.46 2.33 -0.10; Al -1.61 2.32 -0.12; Sc -0.03 1.44 -2.44; Sc -2.82 -0.22 -0.35; Al -1.32 -2.56 -0.13; Sc 2.92 -0.22 -0.07; Al 1.48 -2.62 -0.09; Al 1.48 -1.04 -2.46; Al -1.44 -1.05 -2.59; C 0.61 -1.31 3.00; C -1.55 1.02 3.03; Si -0.73 -2.59 2.37; Si -2.92 -0.26 2.34; C 1.53 1.79 2.98; Si 2.37 -1.83 2.36; Al 2.88 1.43 -2.44; Al -2.92 1.44 -2.54; Si -1.97 2.80 2.38; Si 3.32 1.31 2.37; Al 0.02 -3.55 -2.45; C -2.47 -2.07 3.04; Si 1.12 3.59 2.37; Sc -0.06 4.71 -0.03; C 3.73 -0.51 2.95; Al 4.29 2.25 -0.09; Al 1.44 3.94 -2.43; Al -1.47 3.94 -2.44; Al -4.45 2.18 -0.06; Al 1.44 0.61 -4.85; Si 0.63 -1.29 4.89; Al 4.35 -1.10 -2.44; Al -1.45 0.61 -4.88; C -0.66 4.15 2.94; Al -4.33 -1.11 -2.53; Sc -2.83 -3.56 -2.48; Sc 0.02 -1.90 -4.83; Al 4.39 -2.81 -0.10; Sc 2.89 -3.56 -2.49; Si -1.57 1.03 4.90; C -0.21 -4.40 2.93; Si 1.54 1.81 4.89; C 2.88 -3.58 3.00; Al 2.91 4.75 -0.09; Si -3.82 -3.30 2.39; C -4.69 0.28 3.04; Al -3.00 4.78 -0.10; C -1.13 -0.76 5.51; Al -0.01 3.10 -4.82; C 1.97 0.01 5.49; C -3.74 3.33 3.01; Si -2.46 -2.05 4.91; Al 5.86 -0.37 -0.10; Al 2.90 -1.90 -4.84; C -0.23 2.34 5.49; Al -2.89 -1.91 -4.88; Si -5.08 2.07 2.39; Si 5.54 -0.97 2.39; Si 3.74 -0.51 4.88; C 2.42 4.88 3.00; Al -4.38 3.94 -2.42; C 1.09 -3.08 5.48; Sc 2.89 3.10 -4.79; Si -0.67 4.14 4.87; Sc -2.91 3.12 -4.82; Sc -5.80 1.38 -2.48; Al 4.33 0.58 -4.83; Al -4.34 0.59 -4.88; Si 4.65 -4.01 2.36; C -3.35 1.54 5.51; Al 1.44 -4.41 -4.84; Al -1.44 -4.41 -4.84; Si 2.88 -3.59 4.89; Si -4.68 0.26 4.91; C 2.87 3.08 5.50; Si -4.16 5.10 2.36; C -2.00 -3.86 5.50; Si -3.77 3.33 4.90; C -4.23 -1.53 5.52; Al 0.00 -0.26 -7.21; C 5.97 -2.77 3.02; Al 5.80 -3.61 -2.42; C 4.20 -2.29 5.49; Si -1.13 -0.76 7.40; C -2.45 4.63 5.48; Sc -5.83 4.88 -0.02; Si 1.99 0.01 7.39; Al 1.45 2.25 -7.19; Al -1.44 2.25 -7.20; C 0.67 5.41 5.49; Si -0.24 2.33 7.39; Sc 5.77 -1.93 -4.82; Sc 2.90 -0.25 -7.24; Sc -2.89 -0.24 -7.25; Al 1.44 -2.74 -7.21; Al -1.46 -2.75 -7.20; Al 4.33 -4.42 -4.84; Al 7.36 -2.77 -0.06; C -6.90 2.57 3.00; C 0.20 0.54 8.00; Si 1.10 -3.07 7.38; Al -5.79 3.09 -4.84; Si 5.99 -2.79 4.90; Si -3.35 1.54 7.40; C -0.67 -2.54 7.99; C 2.44 -1.78 7.97; C -6.48 0.77 5.50; C -2.90 -0.25 8.03; Si -1.99 -3.84 7.39; Al -7.22 3.93 -2.43; Si -4.23 -1.53 7.40; Al 4.33 2.27 -7.20; C -5.56 3.84 5.49; C -2.03 2.83 7.99; Al -4.33 2.27 -7.22; C 3.32 1.29 8.02; Si 4.21 -2.30 7.38; Si -6.91 2.56 4.90; Al 4.34 -2.74 -7.21; C 1.10 3.60 8.02; Si -7.38 4.35 2.37; Sc 0.00 -5.23 -7.24; Si -2.46 4.63 7.38; Si 0.66 5.40 7.39; Al 5.78 -0.23 -7.20; Al 2.89 -5.25 -7.21; C -3.77 -3.33 8.00; Si -6.00 5.63 4.87; Sc 0.04 1.34 -9.59; Al -1.43 -1.12 -9.54; C -5.14 2.04 8.00; Al 7.23 -4.42 -4.84; Al 1.46 -1.13 -9.60; Si -6.47 0.76 7.39; Si 0.24 0.50 9.89; C -1.12 5.90 7.97; Si -5.57 3.86 7.39; C -6.00 -1.03 7.99; Al -2.87 1.46 -9.54; Al 2.93 1.42 -9.54; Si -0.65 -2.53 9.88; Al -0.04 -3.57 -9.61; Si 2.48 -1.81 9.87; Si -2.90 -0.25 9.93; C -4.24 5.14 7.97; Si -2.04 2.84 9.88; Si 3.36 1.28 9.92; Al 7.20 -2.75 -7.22; C 0.70 -1.25 10.46; Si 1.07 3.58 9.92; Al 4.35 -1.06 -9.61; Sc 2.88 -3.58 -9.57; Sc 5.76 -5.25 -7.23; C -1.60 1.06 10.57; C 1.57 1.77 10.57; C -2.42 -2.02 10.57; Si -3.82 -3.34 9.89; C 3.83 -0.53 10.46; C -0.72 4.08 10.46; Sc 5.82 1.50 -9.60; Si -5.12 2.10 9.89; C 2.88 -3.58 10.39; Al 1.47 -6.04 -9.60; Si -9.12 4.88 4.90; Si -1.16 5.89 9.87; C -4.68 0.22 10.57; Si -6.00 -1.05 9.88; C -3.83 3.37 10.46; C -7.35 4.37 8.01; Al 5.72 -3.57 -9.60; Si -8.68 3.09 7.40; Si -4.24 5.19 9.87; Al -1.46 0.38 -11.84; Al 7.17 -1.07 -9.54; Al 1.70 0.44 -11.93; Sc -0.09 -1.95 -11.94; Al 4.33 -6.11 -9.61; C -5.57 -2.86 10.46; Al 0.03 2.81 -11.96; Al 8.65 -5.25 -7.19; Al 3.03 -1.96 -11.95; Sc 2.88 3.09 -11.83; Al -4.16 0.69 -11.84; Sc -2.83 3.04 -11.94; Al 1.40 -4.26 -11.95; Al 4.55 0.76 -11.96; C -6.88 2.62 10.57; Si -7.35 4.41 9.92; C -6.02 5.72 10.46; Sc 8.57 -3.58 -9.60; Sc 5.78 -1.83 -11.94; Al 7.19 -6.13 -9.54; Al 4.21 -4.53 -11.95; Al -0.01 -6.62 -11.93; Al 6.95 -4.57 -11.93; Al 8.48 -1.81 -11.84; C -9.17 4.88 10.57; Al 10.08 -6.04 -9.54; Al 9.85 -4.31 -11.96"}, "run_times": ["relaxations with the learned potential PET-MAD, which propose the guest's sites, 3 runs (108 to 200 atoms): 76 to 241 s each on 16 vCPUs (AMD EPYC).", "r²SCAN relaxation, 10 runs (108 to 200 atoms): 45 to 436 s each on 8 vCPUs (AMD EPYC, AMD EPYC 9755, Intel Xeon).", "r²SCAN single point, with a search for lower electronic states, in the DFT code, 2 runs (108 atoms): 245 to 607 s each on 8 vCPUs (AMD EPYC, Intel Xeon).", "PBEsol stresses of the perfect crystal, for its lattice, in the DFT code (4 atoms): 5 s on 16 vCPUs (AMD EPYC).", "PBEsol single point, with a search for lower electronic states, in the DFT code, 2 runs (108 atoms): 100 to 123 s each on 8 vCPUs (AMD EPYC, Intel Xeon).", "RPBE stresses of the perfect crystal, for its lattice, in the DFT code (4 atoms): 5 s on 16 vCPUs (AMD EPYC).", "RPBE single point, with a search for lower electronic states, in the DFT code, 2 runs (108 atoms): 105 to 108 s each on 8 vCPUs (AMD EPYC, AMD EPYC 9755).", "r²SCAN single point, with a search for lower electronic states, in the DFT code, 3 runs (200 atoms): 25 to 62 s each on one H200.", "r²SCAN single point, with a search for lower electronic states, in the DFT code, 6 runs (200 atoms): 391 to 1,572 s each on 16 vCPUs (AMD EPYC, AMD EPYC 9755, Intel Xeon).", "PBEsol single point, with a search for lower electronic states, in the DFT code (200 atoms): 198 s on 16 vCPUs (Intel Xeon).", "PBEsol single point, with a search for lower electronic states, in the DFT code, 2 runs (200 atoms): 20 s each on one H200.", "RPBE single point, with a search for lower electronic states, in the DFT code (200 atoms): 245 s on 16 vCPUs (AMD EPYC).", "RPBE single point, with a search for lower electronic states, in the DFT code, 2 runs (200 atoms): 20 to 24 s each on one H200.", "r²SCAN relaxation, in which at least one calculation stopped for want of memory, 8 runs: 361 to 1,331 s each on 8 vCPUs (AMD EPYC, Intel Xeon).", "r²SCAN relaxation, 2 runs (200 atoms): 13 to 16 s each on one H200.", "r²SCAN relaxation, 4 runs (200 atoms): 243 to 797 s each on 16 vCPUs (Intel Xeon).", "r²SCAN single point, with a search for lower electronic states, in the DFT code, 4 runs (200 atoms): 26 to 65 s each on one H100.", "r²SCAN relaxation, 2 runs (200 atoms): 17 to 20 s each on one H100.", "PBEsol single point, with a search for lower electronic states, in the DFT code, 2 runs (200 atoms): 39 to 60 s each on one H100.", "RPBE single point, with a search for lower electronic states, in the DFT code, 2 runs (200 atoms): 25 to 52 s each on one H100."]}